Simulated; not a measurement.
{"series": "C in intermetallic compounds, between the sites", "what_changes": "the host", "about": "These values are gathered from the members' own records, and the series may have further members that aren't given here. A pair of members is compared in the methods that have both. The methods disagree on it if two put it in opposite orders, each by more than any stated margin, and it's otherwise too close to tell if one is within that margin. Signs are counted likewise. A percentage is null where the mean size is within the margin. Agreement between methods doesn't show that they're right.", "quantities": [{"quantity": "the static solution energy from the guest's element, in eV", "methods_and_checks": ["The guest's element is taken as diamond, which is not its standard state. Calculated in VASP, in an ideal crystal, at r²SCAN's structures, which began from learned potentials' searches. The other methods are single points. We found no sound measurement for this sort of guest and host, so these values are unchecked."], "members": [{"member": "Al₃Sc", "PBEsol": 1.06, "RPBE": 0.96}, {"member": "TiAl", "note": "Its own record lists a doubt.", "PBEsol": -0.76, "RPBE": -0.67}, {"member": "TiAl₃", "PBEsol": 0.42, "RPBE": 0.42}, {"member": "CoAl", "note": "Its own record lists a doubt.", "PBEsol": 3.48, "RPBE": 3.3}, {"member": "CoTi", "note": "Its own record lists a doubt.", "PBEsol": -0.8, "RPBE": -0.85}, {"member": "NiAl", "PBEsol": 3.01, "RPBE": 2.85}, {"member": "Ni₂Al₃", "PBEsol": 2.88, "RPBE": 2.68}, {"member": "Ni₃Al", "note": "Its own record lists a doubt.", "PBEsol": -0.57, "RPBE": -0.39}, {"member": "CuAl₂", "PBEsol": 1.37, "RPBE": 1.13}, {"member": "Mo₃Al", "PBEsol": 2.55, "RPBE": 2.38}, {"member": "RuAl", "PBEsol": 1.22, "RPBE": 1.18}, {"member": "RuTi", "PBEsol": 1.46, "RPBE": 1.27}, {"member": "Ru₂Al₃", "PBEsol": 1.61, "RPBE": 1.64}, {"member": "RhAl", "note": "Its own record lists a doubt.", "PBEsol": 4.29, "RPBE": 4.02}, {"member": "OsAl", "PBEsol": 1.57, "RPBE": 1.54}, {"member": "PtAl₂", "note": "In the lowest interstitial at least one of the host's atoms has left its own site, which may take a high barrier. The values assume that such an atom stays near, though it may go off altogether and leave the guest with a vacancy. By the quicker settings, the guest in the undisturbed crystal lies about 0.7 eV higher, and would have a higher solution energy, a stronger binding to vacancies and perhaps a lower barrier, by up to that much. Its own record lists a doubt.", "PBEsol": 2.17, "RPBE": 2.28}, {"member": "AuAl₂", "PBEsol": 3.33, "RPBE": 3.09}], "agreement": {"margin": 0.03, "all methods": {"on_each_member's_sign": {"agree": 17, "disagree": 0}, "on_each_pair's_order": {"agree": 135, "disagree": 1}}}}, {"quantity": "the static migration barrier in the easiest direction, in eV"}, {"quantity": "log₁₀ of a lone interstitial's diffusivity in m²/s, in the fastest direction at 400 °C, by transition-state theory with the guest's own vibrations"}]}